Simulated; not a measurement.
{"formula": "ZnF2", "space_group": "P4_2/mnm", "property": "orbital make-up of the electronic states", "method": {"name": "r²SCAN, with Löwdin's projections of the states", "program": "our DFT code", "known_error": "In our tests on 61 crystals, our DFT code and VASP agreed within 0.05 eV on a centre and 1 point on a share nine times in ten, but another choice of orbitals often changes a share by 10 to 60% of itself, and typically moves a centre by 0.1 eV, or by 0.3 for an early metal's d and 0.7 for a metal's p."}, "notes": ["Our DFT code projects the states on free atoms' orbitals, made orthogonal by Löwdin's method, and our own script averages over energy, so counts and shares are approximate.", "A shell's centre is the mean energy of the middle 80% of its filled states, over all its element's atoms, and its marks are the means around their 10% and 90% points. Its count includes its share of the bonds, so a formally empty shell has one too.", "What a shell has below the lowest energy that is counted, as in the 2s bands of N, O and F, is left out, so its count can be short.", "In our tests against measurement (in arXiv:1505.05245 and arXiv:2007.11150), r²SCAN put the d states of Zn and Cd 1.6 to 3.2 eV too high.", "Energies are from the valence-band top, and states are counted down to −12 eV, or −17 for Zn 3d. A shell may have gaps between its marks, so its centre is a mean and needn't be a level. Weight in a distant band can pull a mark far out, and the centre too.", "The shares of the highest filled and the lowest empty state are means over any states that are degenerate with them. Those within 0.3 eV can differ, since a flatter band nearby can outweigh that state.", "The remaining notes are on the crystal's structure and ground state.", "The gap of a halide in r²SCAN is typically 25 to 35% too narrow, by our tests."], "caution": "Some of these results are doubtful; see the notes after them.", "values": {"filled_shells": {"Zn 3d": {"electrons_per_atom": 10.0, "centre_eV": -2.96, "lower_mark_eV": -4.7, "upper_mark_eV": -1.0}, "F 2p": {"electrons_per_atom": 5.8, "centre_eV": -2.91, "lower_mark_eV": -5.1, "upper_mark_eV": -0.9}}, "shares_within_0.3_eV_of_the_valence_band_top_percent": {"F 2p": 57, "Zn 3d": 43, "the rest": 1}, "shares_within_0.3_eV_of_the_conduction_band_bottom_percent": {"F 2p": 2, "the rest": 98}, "shares_of_the_highest_filled_state_percent": {"F 2p": 52, "Zn 3d": 47, "the rest": 1}, "shares_of_the_lowest_empty_state_percent": {"the rest": 100}}, "structure": {"cell": {"a": 4.703, "c": 3.127}, "sites": [["Zn", "2a", 0, 0, 0], ["F", "4f", 0.3032, 0.3032, 0]], "relaxed_in": "r²SCAN", "starting_structure": "a calculated one from the Open Quantum Materials Database"}, "ground_state": {"method": "r²SCAN", "program": "our DFT code", "energy_above_hull_meV_per_atom": 0, "magnetic_order": "none"}, "notes_on_the_results": {"notes": ["The rest of the states lies in shells that aren't named, such as most elements' outer s, or in no orbital, as between the atoms. At the conduction-band bottom it is so large that the named shells are a poor description. Most metals' empty p shells aren't projected on, so their neighbours' counts and shares take in part of that weight.", "The remaining notes are on the crystal's structure and ground state.", "The crystal's relaxation began in space group Pnnm with 6 atoms in the primitive cell, and ended within 0.03 Å of the higher symmetry of space group P4_2/mnm."]}, "run_times": {"this_property": ["Our DFT code, r²SCAN single point with density of states (6 atoms, 288 k-points, 2,592-point k-mesh for the density of states): 13 s on 4 vCPUs (AMD EPYC)."]}}